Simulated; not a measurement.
{"formula": "La2Pd4Al5", "space_group": "Fmmm", "property": "optical response and colour of a metal", "method": {"name": "r²SCAN", "program": "dft", "known_error": "In our tests on 21 metals, its reflectance near 633 nm missed the measured one by 4 percentage points in the median, but by 19 to 28 in copper, TiN and AuAl₂, and in an earlier test by 38 in VN."}, "notes": ["The spectrum is that of independent particles, without local fields or spin–orbit coupling. The free electrons' damping isn't calculated, but taken as 0.1 eV. The transitions between bands are smeared by 0.1 eV, and their lifetimes, which would smooth peaks and dips, are left out.", "A reflectance is a flat surface's at normal incidence, and the colour is that of its mirror reflection in daylight. They and ε are means over polarisations. The film is free-standing and has that mean ε, and the sunlight is AM1.5G. The sphere is far smaller than the wavelength, and a value for a range is a mean over photon energy.", "r²SCAN misplaces the f levels of La, so the transitions from or to them are unreliable.", "The lowest plasmon is taken as the first energy at which ε₁ rises through zero with an ε₂ under 2, or under 5 if that zero is sharp. The strongest peak of energy loss can lie far higher. Over 8 eV ε₁ often grazes zero, so the plasmon can be many eV wide, and another zero could have counted. Its energy hasn't been tested against measurement."], "values": {"unscreened_plasma_energy_of_free_electrons_eV": 3.67, "least_unscreened_plasma_energy_over_polarisations_eV": 2.84, "polarisation_of_plasmon_and_onset": "along a", "lowest_plasmon_eV": 13.9, "interband_onset_eV": null, "reflectance_percent": {"450 nm": 45, "550 nm": 50, "633 nm": 53, "650 nm": 53}, "permittivity_at_633_nm": {"ε1": -2.4, "ε2": 17}, "interband_ε2": {"0.5 eV": 62, "0.75 eV": 55, "1 eV": 35, "1.25 eV": 22, "1.5 eV": 16, "2 eV": 16, "3 eV": 10, "5 eV": 8.0}, "plasmonic_quality_−ε1/ε2_at_633_nm": 0.14, "colour_CIELAB": {"L*": 76, "a*": 0, "b*": 5, "C*": 5}, "sunlight_absorbed_by_an_opaque_piece_percent": 42, "daylight_through_a_10_nm_film_percent": 30, "width_of_hyperbolic_range_eV": 0.0, "absorption_of_a_small_sphere_in_water_um2_per_um3": {"400 to 700 nm": 20, "700 to 1350 nm": 6.8}, "mean_interband_ε2_from_800_to_2500_nm": 37}, "structure": {"cell": {"a": 5.526, "b": 9.638, "c": 16.089}, "sites": [["La", "8i", 0, 0, 0.3691], ["Pd", "16m", 0, 0.1588, 0.1311], ["Al", "4a", 0, 0, 0], ["Al", "8e", 0.25, 0.25, 0], ["Al", "8f", 0.25, 0.25, 0.25]], "relaxed_in": "r²SCAN", "starting_structure": "a calculated one from the Alexandria database"}, "ground_state": {"method": "r²SCAN", "program": "dft", "energy_above_hull_meV_per_atom": 32, "magnetic_order": "none"}, "notes_on_the_results": {"notes": ["The free electrons' plasma energy is 3.67 eV (4.1 along a, 3.9 along b and 2.8 along c). The plasmon is given for light polarised along a, where the crystal conducts best. That polarisation's ε₁ first rises through zero at 1.69 eV, but with an ε₂ of 19 that is too damped to count as a plasmon. The lowest zero that is sharp, or has little loss, is the plasmon at 13.90 eV.", "For light polarised along a, the ε₂ of the transitions between bands is already over 1 at 0.3 eV, the lowest energy that is looked at, so no onset is given. A clear window, in which it stays under 1 just above the plasmon, is looked for only where the plasmon lies under 5 eV.", "At 633 nm, depending on the polarisation, it reflects 57% along a, 54% along b and 49% along c, a contrast of 8 points.", "The absorption of a small sphere of it in water has no strong, clear peak between 0.5 and 5 eV, but rises to 65 μm² per μm³ by 5 eV. The sphere's plasmon needs ε₁ near −3.5 and a small ε₂.", "From 2.99 eV to 4.64 eV, ε₁ is negative for one polarisation and positive for another, and that is the widest of several such stretches. But to count as hyperbolic it has to be larger in size than ε₂ in both, and no such range is 0.05 eV wide. Within that stretch it comes nearest at 4.16 eV, where ε is −1.1 + 8.4i along a, 1.0 + 7.4i along b and −1.1 + 11i along c."]}, "run_times": {"this_property": ["r²SCAN single point with independent-particle optics (11 atoms, 320 k-points, 160-point k-mesh for the optics, 163 bands, k·p interpolation between the k-points): 2.7 min on 4 vCPUs (AMD EPYC)."]}}